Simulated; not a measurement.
{"formula": "MnCu4Ga", "space_group": "Cmmm", "property": "optical response and colour of a metal", "method": {"name": "r²SCAN", "program": "dft", "known_error": "In our tests on 21 metals, its reflectance near 633 nm missed the measured one by 4 percentage points in the median, but by 19 to 28 in copper, TiN and AuAl₂, and in an earlier test by 38 in VN."}, "notes": ["The spectrum is that of independent particles, without local fields or spin–orbit coupling. The free electrons' damping isn't calculated, but taken as 0.1 eV. The transitions between bands are smeared by 0.1 eV, and their lifetimes, which would smooth peaks and dips, are left out.", "A reflectance is a flat surface's at normal incidence, and the colour is that of its mirror reflection in daylight. They and ε are means over polarisations. The film is free-standing and has that mean ε, and the sunlight is AM1.5G. The sphere is far smaller than the wavelength, and a value for a range is a mean over photon energy.", "r²SCAN puts the filled d bands of Cu too high, so any transitions from them begin too low, in a true metal by some tenths of an eV. These are the figures of the magnetic order that is given, and can change much with that order. The plasma energy and colour can be far off if the moments are false.", "The lowest plasmon is taken as the first energy at which ε₁ rises through zero with an ε₂ under 2, or under 5 if that zero is sharp. The strongest peak of energy loss can lie far higher. Over 8 eV ε₁ often grazes zero, so the plasmon can be many eV wide, and another zero could have counted. Its energy hasn't been tested against measurement.", "The remaining notes are on the crystal's structure and ground state.", "r²SCAN can give a metal moments that are too large, or that the real one lacks, and can choose the wrong order."], "structure": {"cell": {"a": 4.244, "b": 8.289, "c": 4.234}, "sites": [["Mn", "2a", 0, 0, 0], ["Cu", "4i", 0, 0.3307, 0], ["Cu", "4j", 0, 0.1707, 0.5], ["Ga", "2c", 0.5, 0, 0.5]], "relaxed_in": "r²SCAN", "starting_structure": "a calculated one from the Alexandria database"}, "values": {"unscreened_plasma_energy_of_free_electrons_eV": 6.85, "least_unscreened_plasma_energy_over_polarisations_eV": 6.34, "polarisation_of_plasmon_and_onset": "along a", "lowest_plasmon_eV": 14.28, "interband_onset_eV": null, "reflectance_percent": {"450 nm": 48, "550 nm": 52, "633 nm": 61, "650 nm": 63}, "permittivity_at_633_nm": {"ε1": -8.1, "ε2": 14}, "interband_ε2": {"0.5 eV": 33, "0.75 eV": 20, "1 eV": 19, "1.25 eV": 16, "1.5 eV": 17, "2 eV": 13, "3 eV": 13, "5 eV": 8.3}, "plasmonic_quality_−ε1/ε2_at_633_nm": 0.57, "colour_CIELAB": {"L*": 78, "a*": 5, "b*": 6, "C*": 8}, "sunlight_absorbed_by_an_opaque_piece_percent": 34, "daylight_through_a_10_nm_film_percent": 34, "width_of_hyperbolic_range_eV": 0.0, "absorption_of_a_small_sphere_in_water_um2_per_um3": {"400 to 700 nm": 20, "700 to 1350 nm": 5.5}, "mean_interband_ε2_from_800_to_2500_nm": 19}, "ground_state": {"method": "r²SCAN", "program": "dft", "energy_above_hull_meV_per_atom": 40, "magnetic_order": "ferromagnetic"}, "notes_on_the_results": {"notes": ["The free electrons' plasma energy is 6.85 eV (7.1 along a, 6.3 along b and 7.1 along c). The plasmon is given for light polarised along a, where the crystal conducts best. That polarisation's ε₁ first rises through zero at 2.36 eV, but with an ε₂ of 11 that is too damped to count as a plasmon. The lowest zero that is sharp, or has little loss, is the plasmon at 14.28 eV.", "For light polarised along a, the ε₂ of the transitions between bands is already over 1 at 0.3 eV, the lowest energy that is looked at, so no onset is given. A clear window, in which it stays under 1 just above the plasmon, is looked for only where the plasmon lies under 5 eV.", "At 633 nm, by axis, ε is −5.1 + 12i along a, −12 + 19i along b and −6.9 + 12i along c. Depending on the polarisation, it reflects 56% along a, 68% along b and 60% along c, a contrast of 12 points.", "The absorption of a small sphere of it in water has no strong, clear peak between 0.5 and 5 eV, but rises to 60 μm² per μm³ by 5 eV. The sphere's plasmon needs ε₁ near −3.5 and a small ε₂.", "From 2.37 eV to 3.04 eV, ε₁ is negative for one polarisation and positive for another. But to count as hyperbolic it has to be larger in size than ε₂ in both, and no such range is 0.05 eV wide. Within that stretch it comes nearest at 2.68 eV, where ε is 0.81 + 14i along a, −3.9 + 11i along b and 2.7 + 12i along c."]}, "run_times": {"this_property": ["r²SCAN single point with independent-particle optics (6 atoms, 1,152 k-points, 288-point k-mesh for the optics, 86 bands, k·p interpolation between the k-points, spin-polarised): 2.2 min on 4 vCPUs (AMD EPYC)."]}}